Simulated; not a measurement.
{"formula": "BaMgNiF6", "space_group": "P-31c", "property": "surface energy and band edges", "of": {"face": "(1 0 -1 1)", "terminations": ["F, with Ba at 0.65 Å beneath it as cut", "F, with Ni at 0.23 Å and F at 0.85 Å beneath it as cut"]}, "method": {"name": "r²SCAN+U (U = 2.4 eV on Ni) on a slab, with HSE06 for the band edges that are marked so", "program": "dft", "known_error": "Magnets with a gap are untested, and on ten faces of other crystals ionisation energies were on average 0.8 eV too low in r²SCAN and 0.4 eV off in HSE06, and up to 1.7 and 1.1 too low. No slab in those tests had a U."}, "notes": ["The slab was started in the crystal's magnetic order, and no other was tried at the face.", "The band edges are the crystal's own, and leave out the face's states in the gap, which either side may hold.", "The moments are sizes, for each element's outermost atoms, however deep those lie. Each is within a sphere whose radius is about 0.4 of its atom's shortest bond, so a change in that bond at the face changes the value by that alone.", "The cut isn't flat, but goes round some atoms.", "The cut breaks 6.3 Ba–F (2.61 Å), 4.7 Ni–F (2.01 Å) and 1.6 Mg–F (1.99 Å) bonds per nm², for the two new faces together.", "The slab's two sides differ, so its energy and stress are their means, and any pair of numbers is in the order of the terminations.", "With a U, the d or f electrons at a face may have several states, and no other was sought.", "The slab is bare and stoichiometric. A learned potential (PET-OMat) chose its cut and starting positions, from which r²SCAN+U relaxed it, with its middle held. A reconstruction may have been missed.", "The remaining notes are on the crystal's structure and ground state.", "In our tests on five chlorides and bromides, the gap in r²SCAN with a U was up to 1.5 eV too narrow. We have tested no fluoride, whose gap may be several eV too narrow.", "r²SCAN+U can choose the wrong magnetic order, or give one to a crystal that really has none."], "caution": "The crystal's structure or ground state is in some doubt; see the notes after the results.", "values": {"mean_surface_energy_J_per_m2": 0.66, "ionisation_energy_eV": [6.94, 7.5], "electron_affinity_eV": [1.45, 2.02], "ionisation_energy_hse06_eV": [7.46, 8.04], "electron_affinity_hse06_eV": [0.89, 1.47], "filled_surface_states_above_valence_top_eV": 0.14, "empty_surface_states_below_conduction_bottom_eV": 1.36, "mean_tensile_surface_stress_averaged_over_directions_N_per_m": 0.2, "outer_atoms_move_out_from_slab_middle_A": [{"F": -0.31}, {"F": -0.01}], "moment_within_spheres_of_topmost_atoms_μB": [{"Ni": 1.71}, {"Ni": 1.66}], "their_moment_within_spheres_in_the_crystal_μB": [{"Ni": 1.75}, {"Ni": 1.75}]}, "structure": {"cell": {"a": 5.296, "c": 11.162}, "sites": [["Ba", "2b", 0, 0, 0], ["Mg", "2c", "1/3", "2/3", 0.25], ["Ni", "2d", "2/3", "1/3", 0.25], ["F", "12i", 0.0032, 0.3791, 0.1502]], "relaxed_in": "r²SCAN+U (U = 2.4 eV on Ni)", "starting_structure": "a calculated one from the Alexandria database", "slab": {"atoms": 90, "thickness_A": 21.2, "surface_cell": {"a": 5.3, "b": 12.35, "gamma": 77.6}}}, "ground_state": {"method": "r²SCAN+U", "program": "dft", "energy_above_hull_meV_per_atom": 28, "magnetic_order": "ferromagnetic", "kind_of_order_is_decided_in_this_method": false}, "notes_on_the_results": {"notes": ["Another cut of this face gives 0.71 J/m², as the mean of its two sides.", "The remaining notes are on the crystal's structure and ground state.", "The magnetic order is undecided, since the lowest states are too close to rank with confidence."]}, "run_times": {"this_property": ["The learned potential PET-OMat, first guess at the structure, which DFT may not use (18 atoms): 12 s on 4 vCPUs (AMD EPYC).", "The learned potential PET-OMat, screening and relaxations of candidate slabs, 4 runs: from 50 s (at most 96 atoms, 1 face) to 5.2 min (at most 96 atoms, 12 faces) on 16 vCPUs, summing to 11 min.", "r²SCAN+U relaxation in a fixed cell, 10 runs (8 k-points, spin-polarised, cell with vacuum): from 43 s (54 atoms, 5 steps) to 6.5 min (90 atoms, 5 steps) on 16 vCPUs, summing to 26 min.", "r²SCAN+U single point, 17 runs (spin-polarised, cell with vacuum): from 24 s (54 atoms, 8 k-points) to 4.0 min (90 atoms, 8 k-points) on 16 vCPUs, summing to 27 min.", "r²SCAN+U single point, 3 runs (18 atoms, spin-polarised): from 27 s (48 k-points) to 73 s (56 k-points) on 4 vCPUs (Intel Xeon), summing to 2.6 min.", "r²SCAN+U single point with band energies, 5 runs (90 atoms, 8 k-points, bands at 22 k-points, spin-polarised, cell with vacuum): 2.5 to 6.6 min each on 16 vCPUs, summing to 21 min.", "r²SCAN+U single point with band energies (18 atoms, 32 k-points, bands at 1 k-point, spin-polarised): 11 s on 4 vCPUs (Intel Xeon).", "HSE06 single point with band energies (18 atoms, 32 k-points, bands at 2 k-points, spin-polarised): 63 s on 16 vCPUs (AMD EPYC).", "HSE06 single point, 5 runs (54 atoms, spin-polarised, cell with vacuum): from 3.0 min (3 k-points) to 6.9 min (6 k-points) on 16 vCPUs, summing to 23 min.", "Together these used 29 vCPU-hours.", "These runs were for 5 cuts of its faces together."]}}